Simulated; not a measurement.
{"step": "PH3* → PH2* + H*", "face": "Rh(211)", "about": "Part of a network of reactions for the thermal atomic layer deposition of Rh on itself. The slab was cut from the crystal at rev-vdW-DF2's lattice (a = 3.811 Å), and is 8.4 Å thick, with its lowest 50% of atoms held. It has (111) terraces three atoms wide, between (100) steps. In rev-vdW-DF2's tests of this slab with Cl, CO and an adatom, a finer k-mesh than the energies' moved an energy of adsorption by up to 0.02 eV (1.3%), a wider cell (where the site was the same) by 0.006 eV (0.4%), and more held layers by 0.03 eV (1.7%), where the percentages are of those energies' mean size. The clean slab has no moment in rev-vdW-DF2, but r²SCAN+rVV10 has a magnetic state that is 2 meV an atom lower, which isn't used.", "method": "Plane-wave PAW DFT in our DFT code. rev-vdW-DF2 made the structures and vibrations, from starts that learned potentials proposed, and r²SCAN+rVV10, optB88-vdW and RPBE are single points on those structures. optB88-vdW is close kin to rev-vdW-DF2, so their agreement shows little, and RPBE has no dispersion, so it binds large fragments too weakly. A star marks what is adsorbed. Each fragment is alone in its cell on a clean face, where a film that grows is crowded and rough. Energies are electronic, with no zero-point energy unless they say so. The slab is Rh72, with its lowest 36 atoms held, in a cell of 1.07 nm² by 25 Å, with a dipole correction. Its k-mesh is 2×2 shifted for structures and 3×3 for energies, which are extrapolated from a Gaussian smearing of 0.2 eV. Each energy had a search for lower electronic states. rev-vdW-DF2's also tested for a magnet, and the other methods have spin only where it found one. Wavenumbers are with the slab held still, so by the reduced mass the stretch of a bond to one of its atoms is too low, by up to about half where that atom is much the lighter. Reactants and products are each at their lowest found, and apart, from runs that aren't among those timed here. Free molecules and solids were relaxed in rev-vdW-DF2 too, in cells and meshes of their own, and each method has one cutoff for them and the slab. Atoms count as bonded within 1.22 times the sum of their covalent radii plus 0.1 Å, and hollows of different stacking aren't told apart.", "search": "The learned potential PET-MAD began 18 scans and 40 guesses with the bonds half made, and refined the lowest, which it also tried at 24 other places. Another learned potential climbed from 32 copies of the lowest tops. DFT tried 4 of the lowest paths, and a lower one may exist. Moves between sites and conformers are taken to be faster than the step. One calculator jumped between all these structures, which is the likely cause of any warning on its trajectory's energy.", "known_errors": ["Against 15 barriers of small molecules on Ru, Rh, Ir and NiAl, derived from measurements (three are those of functionals that match molecular beams, one of them RPBE), the mean absolute error was 0.41 eV (46% of the mean size) in rev-vdW-DF2, 0.50 (55%) in r²SCAN+rVV10, 0.35 (39%) in optB88-vdW and 0.16 (18%) in RPBE. On average rev-vdW-DF2 put the 7 from the gas 0.56 eV (77%) too low, the 5 splittings on the surface 0.29 eV (31%) too low and the 3 recombinations 0.28 eV (22%) too high. In rev-vdW-DF2, 29 differences between them of over 0.2 eV (0.87 on average) were 58% off, and 86% had the right sign. So rev-vdW-DF2 missed our pass mark (0.2 eV and 25%, with differences under 50% off and 85% right in sign). RPBE met it. Trends between faces are barely tested. No measured case had a halogen, a precursor or a large ligand, or was on Mo or a silicide.", "A random 162 steps were searched again on PET-MAD alone, about three times as hard and from another seed. In rev-vdW-DF2 its top was over 0.1 eV lower (about 14% of a typical barrier) in 24, and that much higher in 11. Only 10 of the lower ones were converged saddles that lead to the products, and those were at most 0.5 eV lower.", "As a test of the program alone, VASP made r²SCAN+rVV10 single points on the same structures for 1099 steps of smaller fragments without spin. Its barriers differed from our DFT code's by a mean 0.004 eV (0.6% of their mean size), and by at most 0.03."], "outcome": "The top is a saddle that was converged on DFT's forces, with a negative curvature along its mode. DFT relaxations from its two sides gave the structures before and after it. Those could stop at 0.05 eV/Å, so either may be a shelf and no true minimum. The saddle's mode hardly changes the reacting P–H distance, so it's mainly another motion, such as a turn, a slide or an approach to the slab.", "top_above_the_reactants_eV": {"rev-vdW-DF2": 0.13, "r²SCAN+rVV10": 0.04, "optB88-vdW": 0.21, "RPBE": 0.33, "range": "0.29 eV, 163% of their mean size (0.17 eV without RPBE)"}, "top_above_the_free_molecule_eV": {"rev-vdW-DF2": -1.6, "r²SCAN+rVV10": -1.91, "optB88-vdW": -1.51, "RPBE": -0.83, "range": "1.08 eV, 74% of their mean size (0.40 eV without RPBE)", "signs": "agree"}, "reaction_energy_eV": {"rev-vdW-DF2": -0.95, "r²SCAN+rVV10": -1.08, "optB88-vdW": -0.88, "RPBE": -0.9, "range": "0.20 eV, 21% of their mean size (0.20 eV without RPBE)", "signs": "agree"}, "rates": {"about": "By transition-state theory, at kT/h over the highest in free energy of the top and the two sides, with no tunnelling, diffusion or count of equivalent paths. Where two fragments meet, a constant is per site, and is to be multiplied by both coverages. The adsorbate's atoms vibrate harmonically on a rigid slab, with imaginary modes and those under 50 cm⁻¹ raised to that, which understates the entropy of what is loosely bound.", "°C": [200, 300, 400], "forward": {"rev-vdW-DF2_zero_point_change_to_the_top_eV": -0.05, "rev-vdW-DF2_prefactor_over_the_top_at_300_°C_per_s": "1.2e+12", "log10_rate_constant_per_s": {"rev-vdW-DF2": [11.3, 11.5, 11.6], "r²SCAN+rVV10": [12.2, 12.2, 12.2], "optB88-vdW": [10.4, 10.7, 11.0], "RPBE": [9.1, 9.6, 10.0], "range": [3.1, 2.6, 2.2], "range_without_RPBE": [1.8, 1.5, 1.2]}}, "backward": {"rev-vdW-DF2_zero_point_change_to_the_top_eV": 0.02, "rev-vdW-DF2_prefactor_over_the_top_at_300_°C_per_s": "7.8e+12", "log10_rate_constant_per_s": {"rev-vdW-DF2": [1.1, 3.2, 4.7], "r²SCAN+rVV10": [0.7, 2.8, 4.4], "optB88-vdW": [1.0, 3.1, 4.6], "RPBE": [-0.5, 1.9, 3.5], "range": [1.6, 1.3, 1.2], "range_without_RPBE": [0.4, 0.4, 0.3]}}, "from_the_gas": {"about": "Of an ideal gas that is trapped at every collision, and then either leaves or takes this step, on 15 sites a nm².", "collisions_per_site_and_s_at_10_Pa": [14000.0, 13000.0, 12000.0], "log10_chance_per_collision": {"rev-vdW-DF2": [0.0, 0.0, 0.0], "r²SCAN+rVV10": [0.0, 0.0, 0.0], "optB88-vdW": [0.0, 0.0, 0.0], "RPBE": [0.0, 0.0, 0.0], "range": [0.0, 0.0, 0.0], "range_without_RPBE": [0.0, 0.0, 0.0]}}}, "in_rev-vdW-DF2": {"apart": {"PH3*": "P to 1 Rh", "H*": "H to 2 Rh", "PH2*": "P to 2 Rh"}, "along_the_path": {"before": {"eV_against_the_top_on_the_structures_mesh": -0.15, "parting_P1–H4_Å": 1.43, "bonded": "P to 1 Rh"}, "top": {"eV_against_the_top_on_the_structures_mesh": 0.0, "parting_P1–H4_Å": 1.47, "bonded": "P to 2 Rh"}, "after": {"eV_against_the_top_on_the_structures_mesh": -0.75, "parting_P1–H4_Å": 2.96, "bonded": "P to 2 Rh; H to 1 Rh"}}, "at_the_top": {"bonds_to_the_slab_Å": {"P1–Rh(s)": [2.31, 2.43]}, "own_bonds_Å": {"P1–H2": 1.43, "P1–H3": 1.43, "P1–H4": 1.47}, "bader_charge_e": 0.18, "bader_charges_e": {"P1": 1.44, "H2": -0.44, "H3": -0.44, "H4": -0.38}, "work_function_eV": {"clean": 5.15, "with_it": 4.83}, "d_band_centre_of_the_bonded_atoms_when_clean_eV": -1.73, "largest_move_of_a_slab_atom_Å": 0.09, "wavenumbers_cm-1": "260i 77 155 200 308 492 905 986 1005 1995 2282 2292", "structure_Å": "P1 0.00 0.00 1.12; H2 -0.35 1.29 1.60; H3 1.34 -0.09 1.60; H4 -0.61 -0.75 2.23; Rh(s) 0.17 0.21 -1.29; Rh(s) -1.29 -1.58 0.03"}}, "notes": ["No barrier was sought between the gas and its adsorbed state."], "run_times": ["a search for a fragment's poses with the learned potential PET-MAD (76 atoms): 172 s on 16 vCPUs (AMD EPYC).", "a search for a step's saddles with the learned potential PET-MAD (76 atoms): 1,091 s on 16 vCPUs (AMD EPYC).", "rev-vdW-DF2 search for a saddle and its ends in our DFT code, with the learned potential PET-MAD choosing the steps, 2 runs (76 atoms): 687 to 2,911 s each on 16 vCPUs (Intel Xeon).", "rev-vdW-DF2 relaxation of a slab in our DFT code (72 atoms): 34 s on 16 vCPUs (AMD EPYC).", "rev-vdW-DF2 single point on a slab in our DFT code, with a search for lower electronic states, 3 runs (72 to 76 atoms): 25 to 363 s each on 16 vCPUs (AMD EPYC).", "r²SCAN+rVV10 single point on a slab in our DFT code, with a search for lower electronic states, 2 runs (72 to 76 atoms): 122 to 830 s each on 16 vCPUs (AMD EPYC, Intel Xeon).", "optB88-vdW single point on a slab in our DFT code, with a search for lower electronic states, 2 runs (72 to 76 atoms): 38 to 163 s each on 16 vCPUs (AMD EPYC, Intel Xeon).", "RPBE single point on a slab in our DFT code, with a search for lower electronic states, 2 runs (72 to 76 atoms): 29 to 38 s each on 16 vCPUs (AMD EPYC).", "searches for saddles and their ends with a learned potential, and not DFT (76 atoms): 24 s on one shared H100.", "rev-vdW-DF2 force constants of an adsorbate by finite differences in our DFT code (76 atoms): 588 s on 16 vCPUs (AMD EPYC)."]}